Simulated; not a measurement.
{"formula": "ZrTe", "space_group": "Pnma", "property": "surface energy and work function", "of": {"face": "(1 0 1)", "termination": "Te, with Te at 0.77 Å and 2 Zr at 0.91 Å beneath it as cut"}, "method": {"name": "r²SCAN on a slab", "program": "dft", "known_error": "In our r²SCAN tests, work functions were 0.2 eV too low on average and up to 0.7 (37 faces of 16 crystals), and five elements' mean surface energies within 21% of measurement; compounds' are untested."}, "notes": ["The surface stress is rough: in our test on one face of a metal, it went from 0.8 to 1.9 N/m with the mesh and the thickness.", "The cut breaks 15.4 Zr–Te (3.00 to 3.10 Å) bonds per nm², for the two new faces together.", "The slab is bare and stoichiometric. A learned potential (PET-OMat) chose its cut and starting positions, from which r²SCAN relaxed it. A reconstruction may have been missed, and no other thickness was tried.", "The values leave out spin–orbit coupling.", "The remaining notes are on the crystal's structure and ground state.", "A real form can lie above another if it is made at high pressure or temperature. DFT can also misrank two forms, as r²SCAN puts rutile above anatase, and hcp Co above bcc."], "structure": {"cell": {"a": 7.439, "b": 3.813, "c": 6.992}, "sites": [["Zr", "4c", 0.0077, 0.25, 0.1876], ["Te", "4c", 0.2087, 0.25, 0.5752]], "relaxed_in": "r²SCAN", "starting_structure": "a measured one from the Crystallography Open Database", "slab": {"atoms": 24, "thickness_A": 15.3, "surface_cell": {"a": 3.81, "b": 10.21, "gamma": 90.0}}}, "values": {"surface_energy_J_per_m2": 0.72, "work_function_eV": 3.75, "tensile_surface_stress_averaged_over_directions_N_per_m": 1.9, "outer_atoms_move_out_from_slab_middle_A": {"Te": 0.01}}, "ground_state": {"method": "r²SCAN", "program": "dft", "energy_above_hull_meV_per_atom": 25, "magnetic_order": "none"}, "notes_on_the_results": {"notes": ["The remaining notes are on the crystal's structure and ground state.", "The crystal lies 25 meV per atom above another structure of this formula, a measured one (COD 1541211) in space group P-6m2."]}, "run_times": {"this_property": ["The learned potential PET-OMat, first guess at the structure, which DFT may not use (8 atoms): 7 s on 4 vCPUs (Intel Xeon).", "The learned potential PET-OMat, screening and relaxations of candidate slabs, 3 runs (at most 112 atoms): from 31 s (1 face) to 2.5 min (14 faces) on 16 vCPUs (AMD EPYC), summing to 3.6 min.", "r²SCAN relaxation in a fixed cell, 3 runs (cell with vacuum): from 82 s (16 atoms, 60 k-points, 3 steps) to 3.4 min (24 atoms, 40 k-points, 3 steps) on 16 vCPUs (AMD EPYC), summing to 6.8 min.", "r²SCAN single point, 6 runs: from 13 s (8 atoms, 1,080 k-points) to 52 s (24 atoms, 90 k-points, cell with vacuum) on 16 vCPUs (AMD EPYC), summing to 3.0 min.", "Together these used 3.6 vCPU-hours.", "These runs were for 3 cuts of its faces together."]}}